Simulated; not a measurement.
{"title": "Diffusion of Ga through C49 TiSi₂, by Si vacancies", "series": ["Ga in silicides, on a non-metal's site", "Guests in C49 TiSi₂, on the Si site"], "method": "Plane-wave PAW DFT in our DFT code, in a neutral periodic cell of the ideal crystal, of fixed size, at 0 K, with no zero-point energy or spin–orbit coupling. The learned potential PET-OMat-S 1.0 proposed starting structures, and gives none of the values. r²SCAN relaxed them with quicker settings: a 2×2×2 k-mesh, a smearing of 0.2 eV, coarser grids, larger cores for a host's late metals, and plane waves that fade out around 390 eV. r²SCAN's energies are single points at those structures, on a 5×5×5 mesh (interpolated from a coarser one) with that cutoff at 390 eV and a search for lower electronic and magnetic states, and are extrapolated from a smearing of 0.1 eV to none. PBEsol, RPBE and optB86b-vdW gave single points on the coarse mesh, with spin only where r²SCAN has moments and with those structures stretched to each one's own lattice, and take r²SCAN's correction for the mesh.", "search": "The potential found 29 forms and tried 75 paths between them. r²SCAN then made 18 relaxations, screened the saddles that could matter by single points, and made 8 climbing-image elastic bands, from bent starts. No saddle's vibrations were calculated. The search allows one vacancy, within 4.8 Å of the guest, and at most one host atom on a wrong site, so it leaves out clusters of vacancies. This is diffusion through the perfect lattice, while in a real film grain boundaries are often much faster.", "definitions": "The migration barrier is the highest saddle of the lowest path found on which the guest can travel without end, over the defect's lowest form. The pair has to travel as a whole, so the vacancy must also get round the guest, or leave it and come back. A binding energy is positive where the two attract. The activation energies are the highest saddle over the lone guest on its site, with and without the cost of making the vacancy, and hold at low temperature while few guests are paired. But where a vacancy costs less than the binding energy, most guests on these sites are paired in equilibrium, so the one with equilibrium vacancies counts from the pair, and equals the migration barrier. Clusters aren't allowed for. A guest that prefers another sort of site has to pay that difference too. A removed host atom goes to a reservoir at either of two limits. Each is where the host meets that pure element (hexagonal close-packed Ti; diamond-cubic Si) or, if that comes first, where the other element's vacancies cost nothing. Each method has its own limits, which are named as in r²SCAN. These are outer bounds, which ignore antisites, the host's other compounds and any that the guest would form. A relaxation volume is by how much the defect would swell the crystal at a fixed shape (which the bulk modulus also assumes), and directions are on the conventional cell's three axes.", "known_errors": "Against measurements, the main method's activation energies with equilibrium vacancies, taken at a pure element's chemical potential or midway between the two and not at these records' narrower limits, were 51% off on average (2.25 eV, and at worst 101% too high, for Mo in MoSi₂) for 10 cases in TiC, ZrC, NbC, NiAl, MoSi₂, TiSi₂, CoSi₂ and TiN, and 9 were too high. That misses our mark for the values. The other functionals erred alike. The cell's size and the search's limits explain a part. The rest, which wasn't tested, is probably that real samples are off stoichiometry, and diffuse by clusters of defects or along boundaries. So diffusion in a real film may be many decades faster. The barrier wasn't checked apart from the other terms. In tests, a final mesh 1.6 times as dense moved 9 barriers by 0.01 eV on average (0.4% of their size, and 0.03 eV at most), and 21 vacancies' formation energies by 0.03 eV on average (1.4% of their size, and 0.13 eV at most). Cells of twice the size moved 14 barriers by 0.09 eV on average (3.0% of their size, and 0.39 eV at most), and 12 vacancies' formation energies by 0.07 eV on average (2.3% of their size, and 0.29 eV at most). VASP in our DFT code's place moved 7 barriers by 0.01 eV on average (0.3% of their size, and 0.02 eV at most), and 4 vacancies' formation energies by 0.01 eV on average (0.3% of their size, and 0.02 eV at most). The search can miss a lower path or form. Of 53 routes that a test searched again, twice as hard and with other potentials, 4 ended with a saddle or a resting form over 0.1 eV lower, and 2 with one that much higher, by up to 23% of the barrier. Binding energies are less sure in proportion. The denser mesh moved 7 of them by 0.03 eV on average (9% of their size, and 0.06 eV at most), and the larger cells moved 10 by 0.04 eV (10%, and 0.14 eV at most).", "host": {"name": "C49 TiSi₂", "structure": "ZrSi₂ type (C49)", "space_group": "Cmcm (63)", "r²SCAN lattice constants, Å": [3.527, 13.514, 3.565], "r²SCAN bulk modulus, GPa": 139, "supercell": "120 sites, at least 13.2 Å from their images", "formation energy, eV per atom": {"r²SCAN": -0.55, "PBEsol": -0.67, "RPBE": -0.52, "optB86b-vdW": -0.57}, "r²SCAN mean Bader charges, e": {"Ti": 1.25, "Si": -0.62}, "r²SCAN chemical potentials, in eV from the pure elements'": {"Ti-rich (where Si vacancies cost nothing)": {"Ti": -0.25, "Si": -0.71}, "Si-rich": {"Ti": -1.66, "Si": 0.0}}}, "values": {"migration barrier, eV": {"r²SCAN": 0.87, "PBEsol": 0.64, "RPBE": 0.7, "optB86b-vdW": 0.63}, "vacancy's formation energy, eV": {"against pure Si": {"r²SCAN": 0.71, "PBEsol": 1.14, "RPBE": 0.69, "optB86b-vdW": 0.88}, "Ti-rich (where Si vacancies cost nothing)": {"r²SCAN": 0.0, "PBEsol": 0.14, "RPBE": 0.0, "optB86b-vdW": 0.03}, "Si-rich": {"r²SCAN": 0.71, "PBEsol": 1.14, "RPBE": 0.69, "optB86b-vdW": 0.88}}, "activation energy with equilibrium vacancies, eV": {"Ti-rich (where Si vacancies cost nothing)": {"r²SCAN": 0.94, "PBEsol": 0.84, "RPBE": 0.76, "optB86b-vdW": 0.72}, "Si-rich": {"r²SCAN": 1.65, "PBEsol": 1.85, "RPBE": 1.45, "optB86b-vdW": 1.57}}, "binding energy of the lowest pair, eV": {"r²SCAN": -0.07, "PBEsol": -0.07, "RPBE": -0.06, "optB86b-vdW": -0.06}, "activation energy at a fixed concentration of vacancies, eV": {"r²SCAN": 0.94, "PBEsol": 0.71, "RPBE": 0.76, "optB86b-vdW": 0.69}, "the path's highest hop that moves the guest": {"in which": "the guest moves 2.1 Å", "its top over the lowest pair, eV": {"r²SCAN": 0.61, "PBEsol": 0.42, "RPBE": 0.42, "optB86b-vdW": 0.38}}, "directions": "That barrier is for travel along [1 0 0] or any equivalent. A vacancy that goes further than 4.8 Å from the guest wasn't tried, and might open more directions at that barrier.", "migration barrier within the (0 1 0) plane or any equivalent (an upper bound), eV": {"r²SCAN": 0.88, "PBEsol": 0.65, "RPBE": 0.71, "optB86b-vdW": 0.64}, "migration barrier in all three dimensions (an upper bound), eV": {"r²SCAN": 1.92, "PBEsol": 1.83, "RPBE": 1.77, "optB86b-vdW": 1.78}, "agreement": "r²SCAN, PBEsol, RPBE and optB86b-vdW put the migration barrier from 0.63 to 0.87 eV, a spread of 28% of r²SCAN's value."}, "rates": {"about": "Each is log₁₀ of a rate in s⁻¹, as ν exp(−E/kT) with that functional's energy. ν is 4.6 THz, the frequency in a sine-shaped well of the limiting hop's r²SCAN height, length and mass. That leaves out the entropy and the number of equivalent hops, which can add two or more decades, and an error of 0.1 eV is 0.75 decades at 400 °C.", "one pair's passages over the highest saddle": {"100 °C": {"r²SCAN": 0.9, "PBEsol": 4.0, "RPBE": 3.1, "optB86b-vdW": 4.1}, "400 °C": {"r²SCAN": 6.1, "PBEsol": 7.9, "RPBE": 7.4, "optB86b-vdW": 7.9}, "800 °C": {"r²SCAN": 8.6, "PBEsol": 9.7, "RPBE": 9.4, "optB86b-vdW": 9.7}}}, "the lowest form, in r²SCAN": {"form": "The guest is on a site of Si, 0.0 Å from its centre. Empty site: Si (4.7 Å from the guest).", "guest's nearest atoms' distances, Å": {"Si": [2.53, 2.53, 2.54, 2.54, 3.09, 3.1, 3.12, 3.13], "Ti": [2.69, 2.7, 2.71, 2.71]}, "guest's Bader charge, e": -0.2, "guest's Bader volume, Å³": 14.7, "guest's moment, μB": 0.0, "relaxation volume, Å³": -0.9, "atoms around the guest (x y z from it, Å)": "Si -1.78 0.02 1.79; Si 1.78 0.01 -1.79; Si 1.78 0.01 1.80; Si -1.80 0.07 -1.79; Ti -1.77 2.02 0.04; Ti 1.80 2.02 0.00; Ti 0.00 -2.01 -1.82; Ti -0.01 -2.01 1.82; Si -1.75 -2.55 0.00; Si 1.75 -2.56 0.01; Si 0.01 2.56 1.78; Si -0.05 2.58 -1.77"}, "the highest saddle, in r²SCAN": {"on a hop in which": "an atom of Si moves 2.27 Å", "that atom's nearest atoms' distances, Å": {"Ti": [2.46, 2.46], "Si": [2.68, 2.75, 2.76, 2.76, 2.77], "Ga": [2.72]}, "guest's nearest atoms' distances, Å": {"Si": [2.5, 2.55, 2.6, 2.72, 3.0, 3.02, 3.17, 3.18], "Ti": [2.68, 2.7, 2.74, 2.77]}, "guest's Bader charge, e": -0.18, "guest's Bader volume, Å³": 15.3, "guest's moment, μB": 0.0, "relaxation volume, Å³": -2.6, "atoms around the guest (x y z from it, Å)": "Si 1.69 0.03 -1.84; Si -1.80 0.02 1.81; Si -1.84 0.03 -1.83; Ti 1.71 2.07 -0.10; Ti -0.14 -2.08 1.71; Si 0.83 0.00 2.59; Ti -0.09 -1.99 -1.88; Ti -1.88 2.03 -0.06; Si 1.66 -2.49 -0.06; Si -0.05 2.48 1.73; Si -1.86 -2.56 -0.08; Si -0.09 2.59 -1.84; Si 3.37 0.02 -0.01"}, "path": {"about": "Energies here are r²SCAN's with the quicker settings, over form A, which is the lowest with the final ones. These hops can be repeated without end, and each round advances the guest by 1.76 Å along [1 0 0] on average.", "forms": {"A": {"energy, eV": 0.0, "form": "The guest is on a site of Si, 0.0 Å from its centre. Empty site: Si (4.7 Å from the guest)."}, "B": {"energy, eV": 0.23, "form": "The guest is on a site of Si, 0.2 Å from its centre. Empty site: Si (2.3 Å from the guest)."}, "C": {"energy, eV": 0.3, "form": "The guest is on a site of Si, 0.01 Å from its centre. Empty site: Si (3.6 Å from the guest)."}}, "hops": [{"from": "B", "to": "C", "in which": "an atom of Si moves 2.27 Å", "top, eV": 0.85}, {"from": "C", "to": "B", "in which": "an atom of Si moves 2.27 Å", "top, eV": 0.85}, {"from": "B", "to": "B", "in which": "the guest moves 2.1 Å", "top, eV": 0.59}]}, "run_times": ["r²SCAN relaxation of the perfect supercell, in our DFT code (120 atoms): 64 s on 16 vCPUs (AMD EPYC).", "r²SCAN single points at the full cutoff, on the fine mesh with a search for lower electronic states, and on the coarse mesh, in our DFT code, 11 runs (119 to 120 atoms): 25 to 37 s each on one H100.", "single points in PBEsol, RPBE, optB86b-vdW, in our DFT code, 4 runs (119 to 120 atoms): 9 to 34 s each on one H100.", "relaxations of a reference crystal or molecule in each functional, in our DFT code, 8 runs (2 to 8 atoms): 5 to 217 s each on 8 vCPUs (AMD EPYC, Intel Xeon).", "a search for forms and paths with the learned potential PET-OMat-S 1.0, which only proposes structures (119 atoms): 519 s on 8 vCPUs (AMD EPYC).", "a stretch of the search for the lowest path, which is many r²SCAN relaxations and elastic bands, in our DFT code (119 atoms): 131 s on one H100.", "a search for single sites' forms with the learned potential PET-OMat-S 1.0, which only proposes structures, 2 runs (119 to 120 atoms): 75 to 196 s each on 4 vCPUs (Intel Xeon).", "r²SCAN relaxations of one site, in our DFT code, 2 runs (119 to 120 atoms): 128 to 323 s each on 8 vCPUs (AMD EPYC, AMD EPYC 9755)."]}